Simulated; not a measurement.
{"formula": "Nb2CAs", "space_group": "P6_3/mmc", "property": "the elastic constants, and the bulk, shear and Young's moduli", "method": {"name": "small strains, starting from the crystal as relaxed in vdW-DF3-opt2", "program": "VASP 6.6.1", "run_in": "vdW-DF3-opt2", "as_run": ["VASP strained the relaxed crystal, in vdW-DF3-opt2."], "in_general": "The cell is strained slightly along each independent direction, its atoms are relaxed, and the elastic constants are read from the stresses, in the ground state's own method and magnetic order. The moduli are Hill's means for a dense polycrystal at 0 K. They say how a perfect crystal gives at first, and nothing of when it yields or breaks. Our DFT code, VASP or ABINIT gives the forces and stresses, and our own scripts fit the constants to them. Outside our DFT code they also relax the atoms, and they correct VASP's stress for its cutoff."}, "notes": ["VASP strained the relaxed crystal, in vdW-DF3-opt2."], "structure": {"cell": {"a": 3.323, "c": 11.933}, "sites": [["Nb", "4f", "1/3", "2/3", 0.5943], ["C", "2a", 0, 0, 0], ["As", "2c", "1/3", "2/3", 0.25]], "relaxed_in": "vdW-DF3-opt2", "starting_structure": "a calculated one from the Materials Project"}, "values": {"bulk_modulus_in_GPa": 214, "shear_modulus_in_GPa": 126, "Young's_modulus_in_GPa": 315}, "notes_on_the_results": {"notes": ["Elastic constants in GPa (atoms relaxed under strains of about 2%, x along a and y in the plane of a and b): C₁₁ = 342, C₁₂ = 116, C₁₃ = 167, C₃₃ = 350, C₄₄ = 173.", "A polycrystal, by Hill's mean: bulk modulus 214 GPa, shear modulus 126 GPa, Young's modulus 315 GPa, Poisson's ratio 0.25."]}, "run_times": {"this_calculation": ["The learned potential PET-OMat, finite-difference Hessian to precondition DFT's relaxation, 4 runs (8 atoms): 10 to 11 s each on 4 vCPUs (AMD EPYC), summing to 41 s.", "VASP, vdW-DF3-opt2 relaxation in a fixed cell for the elastic constants, 4 runs (8 atoms, 2,400 k-points): from 7.3 min to 48 min (both of those: 3 steps) on 16 vCPUs, summing to 88 min.", "Together these used 23 vCPU-hours."]}}